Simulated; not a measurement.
{"formula": "Rb4CePu3S8", "space_group": "R-3m", "property": "magnetic ground state among collinear orders", "method": {"name": "r²SCAN+rVV10", "program": "dft", "known_error": "On compounds of Ce, Yb and the actinides in our tests, it told rightly whether a magnet has a net moment or is an antiferromagnet in 29 of 41, and gave moments to 30 of 43 that have no magnetic order."}, "notes": ["The moments are spins alone, and a site's is that within a sphere whose radius is about 0.4 of its atom's shortest bond.", "A label such as S1 counts that element's sites, in the structure's order.", "r²SCAN leaves the 4f electron of trivalent Ce at the Fermi level, which can make an insulator a metal. A partly filled 4f shell has several states in r²SCAN, and a calculation can end in one that is up to 0.1 eV per atom above the lowest.", "A partly filled 5f shell has several states in r²SCAN, and a calculation can end in one that is up to 0.1 eV per atom above the lowest, with another gap and another ranking of the magnetic orders.", "The moments on plutonium are the spins alone, without the orbital moment, which opposes the spin and is usually as large or larger. The real moments on plutonium, and their order, may be quite different, or they may vanish. With five 5f electrons plutonium's real moment is about 1 μB at most, and with six it is zero, so a larger spin here doesn't mean a larger real moment.", "r²SCAN puts the filled 5f levels of plutonium too high and the empty ones too low, so the real gap may be much wider than r²SCAN's.", "The moment on Ce is the spin alone, without the orbital moment, which opposes the spin and is usually larger."], "caution": "Some of these results are doubtful; see the notes after them.", "values": {"magnetic_order": "ferromagnetic", "kind_of_order_is_decided_in_this_method": false, "net_moment_μB_per_formula_unit": 16.0, "magnetisation_T": 0.41, "site_moments_μB": {"Ce": 0.99, "Pu": 4.76, "S1": -0.07, "S2": -0.05}, "list_of_orders": null}, "structure": {"cell": {"a": 8.364, "c": 22.714}, "sites": [["Rb", "3a", 0, 0, 0], ["Rb", "9e", 0.5, 0, 0], ["Ce", "3b", 0, 0, 0.5], ["Pu", "9d", 0.5, 0, 0.5], ["S", "6c", 0, 0, 0.2311], ["S", "18h", 0.1652, 0.8348, 0.1011]], "relaxed_in": "r²SCAN+rVV10", "starting_structure": "a calculated one from the Alexandria database"}, "ground_state": {"method": "r²SCAN+rVV10", "program": "dft", "energy_above_hull_meV_per_atom": 0}, "notes_on_the_results": {"notes": ["The magnetic order is undecided, since the lowest states are too close to rank with confidence. One of them has opposed spins and no net moment, and the values are for another.", "This is the lowest state found from seven collinear starts. With the full k-points, and relaxed only where that promised a gain, the best other state lies within 0.1 meV per Ce or Pu atom of it.", "The rougher runs and the final ones disagree by far more than their k-points explain, so they probably reached different fillings of the orbitals. So the differences from parallel spins in rougher runs aren't couplings of the spins, and the order is in doubt.", "Two rougher runs on one structure, from the same starting spins, ended 19 meV per atom apart, probably in different states of the electrons, so the differences between the crystal's magnetic orders are in doubt.", "Its bands and formation energy have no values with spin–orbit coupling, since the further runs for that didn't find the crystal's gap again, even without the coupling.", "The sizes of their spin moments in μB with the coupling, and in brackets without it, are: Ce 0.96 (0.92), Pu 4.58 (4.77), net 15.55 (16.00) per formula unit."]}}